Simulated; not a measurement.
{"formula": "ZrPdCu4", "space_group": "F-43m", "property": "Bader charges", "method": {"name": "r²SCAN, with Bader's analysis of the density", "program": "our DFT code", "known_error": "In our tests on over 100 crystals, our DFT code's and VASP's mean charges of an element differed by 0.01 e in the median, and by about 0.3 e at most, in perchlorates, where our DFT code's match a calculation with all the electrons."}, "notes": ["A Bader charge is not an oxidation state: in a salt it's usually smaller, and in an alloy it also counts how the atoms share the space.", "Our own script averages the atoms' charges, and gives any maximum of the density on a bond between two like atoms of a non-metal or metalloid to those atoms.", "Electrons between the atoms, as in an electride, count as an atom's unless the density has a maximum there."], "values": {"mean_charges_e": {"Zr": 1.7, "Pd": -0.69, "Cu": -0.25}, "mean_basin_volumes_Å3": {"Zr": 13.3, "Pd": 18.2, "Cu": 12.3}}, "structure": {"cell": {"a": 6.862}, "sites": [["Zr", "4a", 0, 0, 0], ["Pd", "4c", 0.25, 0.25, 0.25], ["Cu", "16e", 0.6243, 0.6243, 0.6243]], "relaxed_in": "r²SCAN", "starting_structure": "a calculated one from the Open Quantum Materials Database"}, "ground_state": {"method": "r²SCAN", "program": "our DFT code", "energy_above_hull_meV_per_atom": 0, "magnetic_order": "none"}, "run_times": {"this_property": ["Our DFT code, r²SCAN single point with Bader charges (6 atoms, 10×10×10 k-mesh): 12 s on 4 vCPUs (AMD EPYC)."]}}